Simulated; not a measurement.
{"formula": "C2H18MgN2O12S2", "space_group": "P-1", "property": "orbital make-up of the electronic states", "method": {"name": "r²SCAN+rVV10, with Löwdin's projections of the states", "program": "our DFT code", "known_error": "In our tests on 61 crystals, our DFT code and VASP agreed within 0.05 eV on a centre and 1 point on a share nine times in ten, but another choice of orbitals often changes a share by 10 to 60% of itself, and typically moves a centre by 0.1 eV, or by 0.3 for an early metal's d and 0.7 for a metal's p."}, "notes": ["Our DFT code projects the states on free atoms' orbitals, made orthogonal by Löwdin's method, and our own script averages over energy, so counts and shares are approximate.", "A shell's centre is the mean energy of the middle 80% of its filled states, over all its element's atoms, and its marks are the means around their 10% and 90% points. Its count includes its share of the bonds, so a formally empty shell has one too.", "What a shell has below the lowest energy that is counted, as in the 2s bands of N, O and F, is left out, so its count can be short.", "Energies are from the valence-band top, and states are counted down to −12 eV. A shell may have gaps between its marks, so its centre is a mean and needn't be a level. Weight in a distant band can pull a mark far out, and the centre too.", "The shares of the highest filled and the lowest empty state are means over any states that are degenerate with them. Those within 0.3 eV can differ, since a flatter band nearby can outweigh that state.", "The remaining notes are on the crystal's structure and ground state.", "In a crystal of molecules, the gap in r²SCAN+rVV10 was typically 35 to 45% narrower than by G₀W₀ in our tests."], "caution": "Some of these results are doubtful; see the notes after them.", "values": {"filled_shells": {"N 2p": {"electrons_per_atom": 3.9, "centre_eV": -6.69, "lower_mark_eV": -8.8, "upper_mark_eV": -3.5}, "H 1s": {"electrons_per_atom": 0.5, "centre_eV": -6.14, "lower_mark_eV": -8.9, "upper_mark_eV": -2.9}, "C 2p": {"electrons_per_atom": 2.9, "centre_eV": -4.75, "lower_mark_eV": -8.4, "upper_mark_eV": -2.4}, "S 3p": {"electrons_per_atom": 1.2, "centre_eV": -5.68, "lower_mark_eV": -7.0, "upper_mark_eV": -3.5}, "O 2p": {"electrons_per_atom": 5.0, "centre_eV": -2.86, "lower_mark_eV": -6.8, "upper_mark_eV": -0.2}}, "shares_within_0.3_eV_of_the_valence_band_top_percent": {"O 2p": 98, "N 2p": 1, "the rest": 1}, "shares_within_0.3_eV_of_the_conduction_band_bottom_percent": {"H 1s": 39, "C 2p": 5, "O 2p": 3, "N 2p": 1, "the rest": 53}, "shares_of_the_highest_filled_state_percent": {"O 2p": 97, "N 2p": 1, "H 1s": 1, "the rest": 1}, "shares_of_the_lowest_empty_state_percent": {"H 1s": 39, "C 2p": 4, "O 2p": 1, "N 2p": 1, "the rest": 54}}, "structure": {"cell": {"a": 6.748, "b": 6.918, "c": 7.157, "alpha": 75.53, "beta": 71.14, "gamma": 79.52}, "sites": [["N", "2i", 0.3133, 0.4935, 0.7592], ["H", "2i", 0.0446, 0.7504, 0.345], ["H", "2i", 0.1723, 0.6252, 0.1824], ["H", "2i", 0.1925, 0.5927, 0.7177], ["H", "2i", 0.2465, 0.9602, 0.6251], ["H", "2i", 0.2497, 0.3762, 0.8732], ["H", "2i", 0.3667, 0.3297, 0.5351], ["H", "2i", 0.403, 0.9492, 0.7447], ["H", "2i", 0.3972, 0.5653, 0.8134], ["H", "2i", 0.4186, 0.6898, 0.3678], ["Mg", "1a", 0, 0, 0], ["C", "2i", 0.4565, 0.4136, 0.5836], ["S", "2i", 0.2078, 0.2177, 0.2521], ["O", "2i", -0.0016, 0.7373, 0.6018], ["O", "2i", 0.0755, 0.7476, 0.2019], ["O", "2i", 0.1708, 0.1747, 0.0724], ["O", "2i", 0.2557, 0.9328, 0.7631], ["O", "2i", 0.3282, 0.3944, 0.1804], ["O", "2i", 0.329, 0.0431, 0.3465]], "relaxed_in": "r²SCAN+rVV10", "starting_structure": "a measured one from the Crystallography Open Database"}, "ground_state": {"method": "r²SCAN+rVV10", "program": "our DFT code", "energy_above_hull_meV_per_atom": 41, "magnetic_order": "none"}, "notes_on_the_results": {"notes": ["The rest of the states lies in shells that aren't named, such as most elements' outer s, or in no orbital, as between the atoms. At the conduction-band bottom it is so large that the named shells are a poor description. Most metals' empty p shells aren't projected on, so their neighbours' counts and shares take in part of that weight."]}, "run_times": {"this_property": ["Our DFT code, r²SCAN+rVV10 single point with density of states (37 atoms, 4×4×4 k-mesh, 9×9×9 k-mesh for the density of states): 54 s on 16 vCPUs (AMD EPYC)."]}}